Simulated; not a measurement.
{"formula": "CaYCuSe3", "space_group": "Cmcm", "property": "band gap", "method": {"name": "HSE06, without phonons or spin–orbit coupling, but for the values that name the coupling", "program": "dft", "known_error": "In our tests on 80 compounds of Cu or Ag, HSE06 missed the measured gap by 0.35 eV on average, and was usually too narrow."}, "notes": ["HSE06's band edges were sought on its k-mesh, at points where the ground state's bands lie at or near their edges, and where its own levels pointed to a narrower gap. So a place that symmetry doesn't fix is usually taken from those bands, and is only rough.", "Coordinates of k are in the reciprocal axes of the conventional cell."], "values": {"band_gap_eV": 1.83, "gap_type": "indirect", "valence_top_at": "Γ", "conduction_bottom_at": "zone-boundary point k = (0, 1, 0)", "least_direct_gap_eV": 2.13, "least_direct_gap_at": "near k = (0, 0.67, 0)", "band_gap_with_spin_orbit_eV": 1.78}, "structure": {"cell": {"a": 3.994, "b": 13.166, "c": 10.63}, "sites": [["Ca", "4c", 0, 0.2432, 0.25], ["Y", "4a", 0, 0, 0], ["Cu", "4c", 0, 0.5245, 0.25], ["Se", "4c", 0, 0.9126, 0.25], ["Se", "8f", 0, 0.3579, 0.5735]], "relaxed_in": "r²SCAN", "starting_structure": "a calculated one, made by putting other elements into a structure from the Materials Project or the Crystallography Open Database and relaxing it with the learned potential PET-OMat"}, "ground_state": {"method": "r²SCAN", "program": "dft", "energy_above_hull_meV_per_atom": 0, "band_gap_eV": 1.31, "magnetic_order": "none"}, "notes_on_the_results": {"notes": ["The gap with spin–orbit coupling is HSE06's, less the 0.05 eV that the coupling takes from the gap in r²SCAN on this structure."]}, "run_times": {"this_property": ["HSE06 single point with band energies (12 atoms, 81 k-points, bands at 4 k-points): 57 s on 16 vCPUs (AMD EPYC).", "r²SCAN+SOC single point with band energies (12 atoms, 48 k-points, with a search for the band edges over many further k-points): 24 s on 16 vCPUs (AMD EPYC).", "Together these used 22 vCPU-minutes.", "Of these, the runs added for a study of the band edges with spin–orbit coupling (methods run: r²SCAN+SOC) used 6.4 vCPU-minutes.", "A calculation may also rest on runs that weren't added for it."]}}